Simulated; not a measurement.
{"formula": "Y2Zn3In3", "space_group": "Pmmm", "property": "Bader charges", "method": {"name": "r²SCAN, with Bader's analysis of the density", "program": "our DFT code", "known_error": "In our tests on over 100 crystals, our DFT code's and VASP's mean charges of an element differed by 0.01 e in the median, and by about 0.3 e at most, in perchlorates, where our DFT code's match a calculation with all the electrons."}, "notes": ["A Bader charge is not an oxidation state: in a salt it's usually smaller, and in an alloy it also counts how the atoms share the space.", "Our own script averages the atoms' charges, and gives any maximum of the density on a bond between two like atoms of a non-metal or metalloid to those atoms.", "Electrons between the atoms, as in an electride, count as an atom's unless the density has a maximum there."], "values": {"mean_charges_e": {"Y": 1.49, "Zn": -0.46, "In": -0.53}, "mean_basin_volumes_Å3": {"Y": 16.4, "Zn": 20.6, "In": 25.8}}, "structure": {"cell": {"a": 4.376, "b": 4.431, "c": 8.873}, "sites": [["Y", "2q", 0, 0, 0.2448], ["Zn", "1b", 0.5, 0, 0], ["Zn", "2t", 0.5, 0.5, 0.2358], ["In", "1d", 0.5, 0, 0.5], ["In", "1e", 0, 0.5, 0], ["In", "1g", 0, 0.5, 0.5]], "relaxed_in": "r²SCAN", "starting_structure": "a calculated one from the Alexandria database"}, "ground_state": {"method": "r²SCAN", "program": "our DFT code", "energy_above_hull_meV_per_atom": 92, "magnetic_order": "none"}, "run_times": {"this_property": ["Our DFT code, r²SCAN single point with Bader charges (8 atoms, 512 k-points): 48 s on 4 vCPUs (Intel Xeon)."]}}